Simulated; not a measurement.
{"property": "hyperfine couplings of a paramagnetic defect, as ESR and ENDOR would see them", "host": "rock-salt MgO", "formula": "MgO", "defect": "a vacancy of Mg next to a vacancy of O", "symbol": "v_Mg–v_O", "charge": -1, "spin_S": "1/2", "method": "Every coupling is calculated by DFT, and not measured, in the plane-wave PAW program VASP 6.6.1 (a patched build), with the tensors as in Szász, Hornos, Marsman and Gali (Phys. Rev. B 88, 075202). Each is under its method's name: the screened hybrid HSE06; DD-PBE0, an unscreened hybrid with a share of 1/ε∞ = 0.333 of exact exchange (with ε∞ from r²SCAN in our DFT code); the meta-GGA r²SCAN; or the GGA PBEsol. With less exact exchange a trapped carrier tends to spread further. The cell has 160 sites, on r²SCAN's lattice from our DFT code, with the Γ point alone, a cutoff of 405 eV and the PAW files Mg_pv and O. The starting structure and the spin came from an earlier search over sites, shapes and spins, in r²SCAN and HSE06 in our DFT code. HSE06 relaxed it at that spin, aiming at forces under 0.05 eV/Å. Each method was then made self-consistent at that one structure and spin, from HSE06's orbitals. The contact term includes VASP's perturbative term for the core's polarisation at O, which VASP finds with a GGA's potential in every method. It leaves out the frozen core's polarisation at Mg. The calculation is scalar-relativistic, with no spin–orbit coupling, and so has no g shift and no orbital term. It has no vibrations either. Nuclear spins, moments and abundances are from EasySpin's table, after Stone (IAEA INDC(NDS)-0658 and 0650).", "lab_check": "For nuclei other than transition-metal guests' own, the method passed its check against 73 measured couplings of 45 centres: HSE06's median error in a coupling's size was 7%, with 65 within 30%. DD-PBE0's was 7%, r²SCAN's 10% and PBEsol's 19%. HSE06's median error in 16 measured quadrupole couplings' sizes was 8%, and 58 of 71 centres had the point group of their source's model. Signs weren't checked, and many of the measured values were read from abstracts or from others' tables. Another 8 measured centres have no finished calculation.", "known_error": "In tests in HSE06 on a few centres, the largest coupling of the atom with the most spin changed by up to 7% in a cell twice as large (5 centres, in SiC, AlN, Si₃N₄ and HfO₂), by up to 3% with a higher cutoff and finer grids (9 centres), and by under 1% when relaxed further (10). In the first two of those tests, weaker couplings changed by up to 11% and 6%. All of those were at the Γ point. For five more centres in smaller cells of InGaZnO₄, In₂O₃ and ZnO, three of them at a mean-value point, the higher cutoff and finer grids changed none by over 4%. In narrower gaps the spin reaches further, and the errors are larger: for Se⁺ in Si, in PBEsol, 512 sites on a mesh changed the nearest Si's coupling by about 20%, and a weaker one by over a factor of two. Each PAW file was tested on a few small radicals or free ions, against all-electron X2C in PySCF in the same functional, with the coupling's operator by our own code. Each isotope below has VASP's error in a for the worst test with s-like spin, and for the worst with pure p or d spin, whose a comes from polarisation alone, where there was such a test. Those errors are percentages of the all-electron HSE06 value, and a positive one lies on the side away from zero. With p or d spin, much of r²SCAN's and PBEsol's difference from HSE06 in a is this error in the core's treatment, so b and the atoms' spins compare the functionals more fairly. The field gradients weren't tested in that way. Quadrupole couplings of B, Zn, Ga, Ge and In may be somewhat off. Searching 61 defects again, with three times the random moves, found a lower state at 7 of their 183 stable charges (4%).", "definitions": "Couplings are for H = S·A·I, with the state's whole spin S, and include the sign of the isotope's magnetic moment. The isotropic part a is the contact term. The axial part b is half of the dipolar principal value of largest size, so an axial tensor has a + 2b along its axis and a − b across it. At g = 2, 28.0 MHz splits a line by 1 mT. Vzz is the electric field gradient's principal value of largest size, and η is |Vxx − Vyy|/|Vzz|. In the methods other than HSE06, b and Vzz are from the principal values whose axes lie nearest to HSE06's. An atom's spin is the net spin, in electrons, of all the space that is nearer to it than to any other atom, so a vacancy's is shared among its neighbours. The parts by angular momentum are those within its PAW sphere, which misses much of a diffuse orbital and can take in some of a neighbour's. Places are in Å from the defect's middle. They and the axes are in the Cartesian frame of the primitive cell below. A small v is a vacancy.", "structure_in_HSE06": {"in_words": "A 6-fold site of Mg is empty. A 6-fold site of O is empty. The two empty sites are 2.10 Å apart.", "atoms_as_element_x_y_z_spin": ["Mg 3.22 0.00 0.00 0.18", "Mg 0.99 0.00 -2.18 0.14", "Mg 0.99 0.00 2.18 0.14", "Mg 0.99 -2.18 0.00 0.14", "Mg 0.99 2.18 0.00 0.14", "O -3.29 0.00 0.00 0.00", "O -1.03 0.00 2.24 0.01", "O -1.03 0.00 -2.24 0.01", "O -1.03 -2.24 0.00 0.01", "O -1.03 2.24 0.00 0.01", "Mg -3.08 0.00 2.03 0.00", "Mg -3.08 -2.03 0.00 0.00", "Mg -3.08 2.03 0.00 0.00", "Mg -3.08 0.00 -2.04 0.00", "Mg -1.05 2.04 -2.03 0.00", "Mg -1.05 2.04 2.03 0.00", "Mg -1.05 -2.04 -2.04 0.00", "Mg -1.05 -2.04 2.04 0.00"]}, "spin_on_all_atoms_by_element": {"HSE06": {"Mg": 0.76, "O": 0.24}, "DD-PBE0": {"Mg": 0.76, "O": 0.24}, "r²SCAN": {"Mg": 0.75, "O": 0.25}, "PBEsol": {"Mg": 0.74, "O": 0.25}}, "isotopes": {"¹⁷O": {"I": "5/2", "γ/2π_MHz/T": -5.774, "Q_barn": -0.0256, "natural_abundance_percent": 0.038, "tests_on_radicals": {"with s-like spin": {"all_electron_a_in_HSE06_MHz": -275, "VASP's_error_percent": {"HSE06": 3, "r²SCAN": 15, "PBEsol": 6}}, "with pure p spin": {"all_electron_a_in_HSE06_MHz": -58.8, "VASP's_error_percent": {"HSE06": 5, "r²SCAN": 69, "PBEsol": 19}}, "VASP's_error_in_b_in_HSE06_percent": 2}}, "²⁵Mg": {"I": "5/2", "γ/2π_MHz/T": -2.608, "Q_barn": 0.199, "natural_abundance_percent": 10.0, "tests_on_radicals": {"with s-like spin": {"all_electron_a_in_HSE06_MHz": -177, "VASP's_error_percent": {"HSE06": 0, "r²SCAN": -6, "PBEsol": 0}}, "VASP's_error_in_b_in_HSE06_percent": 1}}}, "about_the_shells": "No symmetry was imposed on the runs. The approximate point group has those of the crystal's operations that keep the nearby atoms within 0.07 Å (0.2 Å in a flexible network, if its bonds match), and the main spins and their couplings within 15%, in HSE06 or on a mesh if one was run. Spins and tensors are averaged over it, since the supercell and its k-point often have less symmetry than the defect. Where they split like nuclei by more than that, the group found is too low. A shell is the nuclei of one element that lie about as far from the defect's middle and whose principal values match within about 5% of the largest, by symmetry or by chance. Its values are their mean, and its place, neighbours and axis are those of one of them. Only the defect's own atoms, those with the most spin and the most strongly coupled are given, and none that lies nearly as close to the defect's image in the next cell. The values are for one frozen structure, whose spin can be gathered on fewer atoms than ESR finds. A real centre that hops or tunnels between like distortions shows their average, and one on another of the host's sites may differ.", "approximate_point_group": "C4v", "shells": [{"nucleus": "¹⁷O", "count": 4, "place_Å": "3.13 0.00 -2.09", "from_the_nearest_atom_with_the_most_spin_Å": 2.09, "neighbours": "6 Mg at 2.09 to 2.14 Å", "spin_on_each_atom": {"HSE06": 0.025, "DD-PBE0": 0.025, "r²SCAN": 0.026, "PBEsol": 0.025}, "spin_in_its_sphere_in_HSE06": {"s": 0.003, "p": 0.016}, "isotropic_a_MHz": {"HSE06": -22.1, "DD-PBE0": -22.2, "r²SCAN": -23.3, "PBEsol": -22.6}, "core's_part_of_a_in_HSE06_MHz": 2.49, "axial_b_MHz": {"HSE06": -3.57, "DD-PBE0": -3.61, "r²SCAN": -3.93, "PBEsol": -3.38}, "principal_values_in_HSE06_MHz": [-29.2, -18.5, -18.5], "axis_of_b_in_HSE06": "-0.70 0.00 0.72", "quadrupole_coupling_eQVzz/h_MHz": {"HSE06": -0.47, "DD-PBE0": -0.46, "r²SCAN": -0.5, "PBEsol": -0.48}, "η_in_HSE06": 0.82}, {"nucleus": "²⁵Mg", "count": 1, "role": "the one with the most spin in HSE06", "place_Å": "3.22 0.00 0.00", "neighbours": "5 O at 2.04 to 2.09 Å", "spin_on_each_atom": {"HSE06": 0.177, "DD-PBE0": 0.179, "r²SCAN": 0.175, "PBEsol": 0.167}, "spin_in_its_sphere_in_HSE06": {"s": 0.009, "p": 0.011, "d": 0.004}, "isotropic_a_MHz": {"HSE06": -22.1, "DD-PBE0": -22.0, "r²SCAN": -21.0, "PBEsol": -23.2}, "axial_b_MHz": {"HSE06": -2.1, "DD-PBE0": -2.12, "r²SCAN": -2.22, "PBEsol": -1.91}, "principal_values_in_HSE06_MHz": [-26.3, -20.0, -20.0], "axis_of_b_in_HSE06": "1.00 0.00 0.00", "quadrupole_coupling_eQVzz/h_MHz": {"HSE06": 4.44, "DD-PBE0": 4.39, "r²SCAN": 3.99, "PBEsol": 4.5}, "η_in_HSE06": 0.0}, {"nucleus": "¹⁷O", "count": 4, "place_Å": "1.05 -2.09 2.09", "from_the_nearest_atom_with_the_most_spin_Å": 3.66, "neighbours": "6 Mg at 2.09 to 2.13 Å", "spin_on_each_atom": {"HSE06": 0.018, "DD-PBE0": 0.018, "r²SCAN": 0.019, "PBEsol": 0.019}, "spin_in_its_sphere_in_HSE06": {"s": 0.002, "p": 0.012}, "isotropic_a_MHz": {"HSE06": -16.6, "DD-PBE0": -16.6, "r²SCAN": -17.3, "PBEsol": -17.6}, "core's_part_of_a_in_HSE06_MHz": 1.89, "axial_b_MHz": {"HSE06": -2.76, "DD-PBE0": -2.79, "r²SCAN": -3.04, "PBEsol": -2.58}, "principal_values_in_HSE06_MHz": [-22.2, -13.9, -13.9], "axis_of_b_in_HSE06": "0.04 0.71 -0.71", "quadrupole_coupling_eQVzz/h_MHz": {"HSE06": -0.57, "DD-PBE0": -0.57, "r²SCAN": -0.6, "PBEsol": -0.58}, "η_in_HSE06": 0.8}, {"nucleus": "²⁵Mg", "count": 4, "place_Å": "0.99 0.00 -2.18", "from_the_nearest_atom_with_the_most_spin_Å": 3.12, "neighbours": "5 O at 2.02 to 2.14 Å", "spin_on_each_atom": {"HSE06": 0.141, "DD-PBE0": 0.142, "r²SCAN": 0.138, "PBEsol": 0.136}, "spin_in_its_sphere_in_HSE06": {"s": 0.006, "p": 0.008, "d": 0.003}, "isotropic_a_MHz": {"HSE06": -14.9, "DD-PBE0": -14.6, "r²SCAN": -14.4, "PBEsol": -16.6}, "axial_b_MHz": {"HSE06": -1.51, "DD-PBE0": -1.52, "r²SCAN": -1.58, "PBEsol": -1.42}, "principal_values_in_HSE06_MHz": [-17.9, -13.4, -13.4], "axis_of_b_in_HSE06": "0.10 0.00 1.00", "quadrupole_coupling_eQVzz/h_MHz": {"HSE06": 7.71, "DD-PBE0": 7.69, "r²SCAN": 7.3, "PBEsol": 7.37}, "η_in_HSE06": 0.41}, {"nucleus": "¹⁷O", "count": 4, "place_Å": "-1.03 -2.24 0.00", "from_the_nearest_atom_with_the_most_spin_Å": 4.81, "neighbours": "5 Mg at 1.99 to 2.06 Å", "spin_on_each_atom": {"HSE06": 0.013, "DD-PBE0": 0.013, "r²SCAN": 0.014, "PBEsol": 0.014}, "spin_in_its_sphere_in_HSE06": {"s": 0.001, "p": 0.007}, "isotropic_a_MHz": {"HSE06": -8.03, "DD-PBE0": -7.99, "r²SCAN": -8.49, "PBEsol": -8.66}, "core's_part_of_a_in_HSE06_MHz": 1.08, "axial_b_MHz": {"HSE06": -1.61, "DD-PBE0": -1.61, "r²SCAN": -1.93, "PBEsol": -1.52}, "principal_values_in_HSE06_MHz": [-11.3, -6.42, -6.42], "axis_of_b_in_HSE06": "0.66 0.75 0.00", "quadrupole_coupling_eQVzz/h_MHz": {"HSE06": 1.3, "DD-PBE0": 1.3, "r²SCAN": 1.21, "PBEsol": 1.24}, "η_in_HSE06": 0.29}, {"nucleus": "¹⁷O", "count": 4, "place_Å": "5.25 4.20 0.00", "from_the_nearest_atom_with_the_most_spin_Å": 4.67, "neighbours": "6 Mg at 2.09 to 2.11 Å", "spin_on_each_atom": {"HSE06": 0.001, "DD-PBE0": 0.001, "r²SCAN": 0.001, "PBEsol": 0.001}, "isotropic_a_MHz": {"HSE06": -1.51, "DD-PBE0": -1.34, "r²SCAN": -1.68, "PBEsol": -2.5}, "core's_part_of_a_in_HSE06_MHz": 0.06, "axial_b_MHz": {"HSE06": -0.16, "DD-PBE0": -0.15, "r²SCAN": -0.18, "PBEsol": -0.17}, "principal_values_in_HSE06_MHz": [-1.82, -1.36, -1.34], "axis_of_b_in_HSE06": "0.69 0.72 0.00", "quadrupole_coupling_eQVzz/h_MHz": {"HSE06": -0.04, "DD-PBE0": -0.04, "r²SCAN": -0.04, "PBEsol": -0.04}}, {"nucleus": "¹⁷O", "count": 4, "place_Å": "1.05 -4.20 -4.20", "from_the_nearest_atom_with_the_most_spin_Å": 6.33, "neighbours": "6 Mg at 2.09 to 2.11 Å", "spin_on_each_atom": {"HSE06": 0.001, "DD-PBE0": 0.001, "r²SCAN": 0.001, "PBEsol": 0.001}, "isotropic_a_MHz": {"HSE06": -1.29, "DD-PBE0": -1.14, "r²SCAN": -1.43, "PBEsol": -2.22}, "core's_part_of_a_in_HSE06_MHz": 0.03, "axial_b_MHz": {"HSE06": -0.12, "DD-PBE0": -0.12, "r²SCAN": -0.14, "PBEsol": -0.13}, "principal_values_in_HSE06_MHz": [-1.53, -1.19, -1.16], "axis_of_b_in_HSE06": "0.04 0.71 0.71", "quadrupole_coupling_eQVzz/h_MHz": {"HSE06": 0.1, "DD-PBE0": 0.1, "r²SCAN": 0.1, "PBEsol": 0.1}}, {"nucleus": "¹⁷O", "count": 4, "place_Å": "5.25 2.09 2.10", "from_the_nearest_atom_with_the_most_spin_Å": 3.59, "neighbours": "6 Mg at 2.09 to 2.12 Å", "spin_on_each_atom": {"HSE06": 0.0, "DD-PBE0": 0.0, "r²SCAN": 0.0, "PBEsol": 0.001}, "isotropic_a_MHz": {"HSE06": -1.11, "DD-PBE0": -0.96, "r²SCAN": -1.15, "PBEsol": -1.97}, "core's_part_of_a_in_HSE06_MHz": -0.01, "axial_b_MHz": {"HSE06": -0.12, "DD-PBE0": -0.12, "r²SCAN": -0.12, "PBEsol": -0.12}, "principal_values_in_HSE06_MHz": [-1.34, -1.0, -0.97], "axis_of_b_in_HSE06": "0.84 0.39 0.39", "quadrupole_coupling_eQVzz/h_MHz": {"HSE06": 0.03, "DD-PBE0": 0.03, "r²SCAN": 0.03, "PBEsol": 0.03}}], "agreement_between_methods": {"about": "Each is against HSE06. The overlap is 1 − Σ|s − s′|/Σ(|s| + |s′|) over all atoms, and is 1 where their spins are the same. The counts and the mean are over the shells above that have a principal value of 5 MHz or more in HSE06, and the mean is of the changes' sizes, in the principal value whose axis lies nearest to that of HSE06's largest.", "DD-PBE0": {"overlap_of_the_atoms'_spins": 0.99, "shells_with_the_same_sign_of_a": "5 of 5", "same_strongest_shell": true, "mean_change_in_the_largest_principal_value_percent": 1}, "r²SCAN": {"overlap_of_the_atoms'_spins": 0.99, "shells_with_the_same_sign_of_a": "5 of 5", "same_strongest_shell": true, "mean_change_in_the_largest_principal_value_percent": 5}, "PBEsol": {"overlap_of_the_atoms'_spins": 0.97, "shells_with_the_same_sign_of_a": "5 of 5", "same_strongest_shell": true, "mean_change_in_the_largest_principal_value_percent": 4}}, "host_crystal": {"space_group": "Fm-3m", "primitive_cell_Å": ["2.1019 -2.1019 0.0000", "-2.1019 0.0000 -2.1019", "2.1019 2.1019 0.0000"], "supercell_matrix": [[1, 4, 5], [-1, -2, 3], [3, -2, -1]], "nearest_image_Å": 12.6}, "run_times": ["a rough start in PBEsol or PBEsol+U, an HSE06 relaxation, and the couplings in HSE06 and then in the three other methods, in VASP (158 atoms): 3,284 s on 16 vCPUs (AMD EPYC)."]}